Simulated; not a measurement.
{"series": "Knocking atoms off bare TiN(100), then modified (N replaced by 3 F: 4 in the cell, or 5.6 per nm²), along the normal", "what_changes": "the kicked atoms", "about": "These values are gathered from the members' own records, and the series may have further members that aren't given here. A pair of members is compared in the methods that have both. The methods disagree on it if two put it in opposite orders, each by more than any stated margin, and it's otherwise too close to tell if one is within that margin. Signs are counted likewise. A percentage is null where the mean size is within the margin. Agreement between methods doesn't show that they're right.", "quantities": [{"quantity": "the least kick that takes it off, in eV", "methods_and_checks": ["Molecular dynamics in r²SCAN in VASP, on few k-points, with each threshold found to within 3%. Where surfaces are compared, each has one site, chosen for its few bonds to the host, and beside a foreign atom if any is. It needn't be the easiest site. A group's atoms all get the same velocity, and the threshold for a recoil of just one of them could be quite different. A sample was searched again in other functionals. Three thresholds in r²SCAN were checked against electron-beam damage. A threshold's largest part is the energy to free an atom, which was checked by 24 elements' cohesive energies, without zero-point or spin–orbit terms. In r²SCAN those are a mean of 0.36 eV (6%) off, and the differences between elements 0.51 eV (25%), of which 94% have the right sign. The three thresholds meet the marks that were set beforehand, and those differences miss theirs, of 20%. Neither check has a surface of this sort, so it's unchecked."], "members": [{"member": "F from atom 59, with 3 bonds to Ti", "r²SCAN": 10.6}, {"member": "F from atom 65, with 1 bond to Ti", "note": "After a weaker kick it comes back while moving fast sideways, and might then bounce off. Its own record lists doubts.", "r²SCAN": 8.16}, {"member": "TiF from atom 48, with 4 bonds to F and N", "r²SCAN": 9.15}]}, {"quantity": "the frozen removal energy, in eV", "methods_and_checks": ["In VASP, on few k-points. The energy to take the kicked atoms far away with every atom frozen, theirs and the slab's, as single points on the r²SCAN structure. The slab and the free atoms are each neutral, and each the lowest that a few starting spins led to. The other methods start from r²SCAN's electronic states, and only rVV10 has long-range dispersion. Nothing relaxes, so it's more than a desorption energy. It can't be measured."], "members": [{"member": "F from atom 59, with 3 bonds to Ti", "r²SCAN": 6.7, "r²SCAN+rVV10": 6.81, "PBEsol": 6.76, "RPBE": 6.05}, {"member": "F from atom 65, with 1 bond to Ti", "note": "Its own record lists doubts.", "r²SCAN": 6.2, "r²SCAN+rVV10": 6.27, "PBEsol": 6.49, "RPBE": 5.95}, {"member": "TiF from atom 48, with 4 bonds to F and N", "r²SCAN": 8.45, "r²SCAN+rVV10": 8.73, "PBEsol": 9.14, "RPBE": 7.49}], "agreement": {"margin": 0.1, "all methods": {"on_each_member's_sign": {"agree": 3, "disagree": 0}, "on_each_pair's_order": {"agree": 2, "disagree": 0, "too_close_to_tell": 1}}, "r²SCAN+rVV10 against r²SCAN": {"on_each_member's_sign": {"agree": 3, "disagree": 0}, "on_each_pair's_order": {"agree": 3, "disagree": 0}, "mean_difference": 0.153, "mean_absolute_difference_as_percent_of_the_mean_size": 2.2, "mean_absolute_difference_in_changes_between_members_as_percent_of_their_mean_size": 9.3}, "PBEsol against r²SCAN": {"on_each_member's_sign": {"agree": 3, "disagree": 0}, "on_each_pair's_order": {"agree": 3, "disagree": 0}, "mean_difference": 0.347, "mean_absolute_difference_as_percent_of_the_mean_size": 4.9, "mean_absolute_difference_in_changes_between_members_as_percent_of_their_mean_size": 28.0}, "RPBE against r²SCAN": {"on_each_member's_sign": {"agree": 3, "disagree": 0}, "on_each_pair's_order": {"agree": 2, "disagree": 0, "too_close_to_tell": 1}, "mean_difference": -0.62, "mean_absolute_difference_as_percent_of_the_mean_size": 8.7, "mean_absolute_difference_in_changes_between_members_as_percent_of_their_mean_size": 31.6}}}]}